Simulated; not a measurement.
{"formula": "Cu2Cd", "space_group": "P6_3/mmc", "property": "shifts of the vibrations at Γ with pressure", "method": {"name": "harmonic modes at Γ, from force constants by perturbation theory in r²SCAN, in cells with 2% less and more volume, with the shape and atoms relaxed", "program": "The DFT code, with our own scripts for the modes and their slopes", "known_error": "In our only test on a metal, Sb, the slope was nearly twice the measured one, while in 14 insulators without moments, half of 62 measured slopes, all under 10 cm⁻¹ per GPa, were met within 0.4."}, "notes": ["A Grüneisen parameter is −d ln ν/d ln V, and a slope is that times the frequency over the bulk modulus, both at zero pressure and 0 K.", "In our tests, two codes' Grüneisen parameters differed by up to 0.15 for lines above 170 cm⁻¹, and mostly by up to 0.4 for those from 90 to 150, and none under 90 was compared. For a line near 90 cm⁻¹ that pressure softens fast, they were −5.9 and −4.4.", "In our tests on 20 non-magnetic metals in r²SCAN, 1.5 times the k-points along each axis changed the highest line's Grüneisen parameter by 3% or less in 18, and by 10 and 14% in the other two.", "The k-points can move a metal's low modes far: in our tests a denser mesh raised one by half in one metal, and made a large imaginary one real in another."], "caution": "Some of these results are doubtful; see the notes after them.", "structure": {"cell": {"a": 4.973, "c": 8.003}, "sites": [["Cu", "2a", 0, 0, 0], ["Cu", "6h", 0.1686, 0.3372, 0.25], ["Cd", "4f", "1/3", "2/3", 0.5616]], "relaxed_in": "r²SCAN", "starting_structure": "a calculated one from the Materials Project"}, "values": {"highest_mode_slope_cm-1_per_GPa": 5.5, "highest_mode_gruneisen_parameter": 2.26, "least_gruneisen_parameter_of_modes_from_50_cm-1": 0.9, "modes": [{"frequency_cm-1": 63, "symmetry": "E2u", "allowed_in": "neither Raman nor infrared", "gruneisen_parameter": 1.7, "slope_cm-1_per_GPa": 0.9, "kinetic_energy_and_motion": "Cd 69%, Cu 31%"}, {"frequency_cm-1": 79, "symmetry": "E2g", "allowed_in": "Raman", "gruneisen_parameter": 1.9, "slope_cm-1_per_GPa": 1.3, "kinetic_energy_and_motion": "Cu 78%, Cd 22%"}, {"frequency_cm-1": 84, "symmetry": "E2u", "allowed_in": "neither Raman nor infrared", "gruneisen_parameter": 1.9, "slope_cm-1_per_GPa": 1.4, "kinetic_energy_and_motion": "Cu 72%, Cd 28%"}, {"frequency_cm-1": 88, "symmetry": "B1g", "allowed_in": "neither Raman nor infrared", "gruneisen_parameter": 2.8, "slope_cm-1_per_GPa": 2.0, "kinetic_energy_and_motion": "Cd 98%"}, {"frequency_cm-1": 90, "symmetry": "A2g", "allowed_in": "neither Raman nor infrared", "gruneisen_parameter": 0.9, "slope_cm-1_per_GPa": 0.7, "kinetic_energy_and_motion": "Cu 100%"}, {"frequency_cm-1": 93, "symmetry": "B1u", "allowed_in": "neither Raman nor infrared", "gruneisen_parameter": 1.1, "slope_cm-1_per_GPa": 0.8, "kinetic_energy_and_motion": "Cu 100%"}, {"frequency_cm-1": 107, "symmetry": "E1u", "allowed_in": "infrared", "gruneisen_parameter": 2.7, "slope_cm-1_per_GPa": 2.5, "kinetic_energy_and_motion": "Cd 52%, Cu 48%"}, {"frequency_cm-1": 110, "symmetry": "E1g", "allowed_in": "Raman", "gruneisen_parameter": 2.3, "slope_cm-1_per_GPa": 2.2, "kinetic_energy_and_motion": "Cd 94%"}, {"frequency_cm-1": 112, "symmetry": "A2u", "allowed_in": "infrared", "gruneisen_parameter": 2.7, "slope_cm-1_per_GPa": 2.6, "kinetic_energy_and_motion": "Cd 52%, Cu 48%"}, {"frequency_cm-1": 118, "symmetry": "A1g", "allowed_in": "Raman", "gruneisen_parameter": 2.6, "slope_cm-1_per_GPa": 2.6, "kinetic_energy_and_motion": "Cd 100%"}, {"frequency_cm-1": 119, "symmetry": "B2u", "allowed_in": "neither Raman nor infrared", "gruneisen_parameter": 2.5, "slope_cm-1_per_GPa": 2.5, "kinetic_energy_and_motion": "Cd 96%"}, {"frequency_cm-1": 121, "symmetry": "E2g", "allowed_in": "Raman", "gruneisen_parameter": 2.3, "slope_cm-1_per_GPa": 2.4, "kinetic_energy_and_motion": "Cd 73%, Cu 27%"}, {"frequency_cm-1": 131, "symmetry": "E1u", "allowed_in": "infrared", "gruneisen_parameter": 2.1, "slope_cm-1_per_GPa": 2.4, "kinetic_energy_and_motion": "Cu 100%"}, {"frequency_cm-1": 148, "symmetry": "E1g", "allowed_in": "Raman", "gruneisen_parameter": 2.0, "slope_cm-1_per_GPa": 2.6, "kinetic_energy_and_motion": "Cu 94%"}, {"frequency_cm-1": 164, "symmetry": "B1g", "allowed_in": "neither Raman nor infrared", "gruneisen_parameter": 2.2, "slope_cm-1_per_GPa": 3.1, "kinetic_energy_and_motion": "Cu 98%"}, {"frequency_cm-1": 180, "symmetry": "E2u", "allowed_in": "neither Raman nor infrared", "gruneisen_parameter": 2.27, "slope_cm-1_per_GPa": 3.5, "kinetic_energy_and_motion": "Cu 98%"}, {"frequency_cm-1": 183, "symmetry": "B2u", "allowed_in": "neither Raman nor infrared", "gruneisen_parameter": 2.05, "slope_cm-1_per_GPa": 3.2, "kinetic_energy_and_motion": "Cu 96%"}, {"frequency_cm-1": 198, "symmetry": "E2g", "allowed_in": "Raman", "gruneisen_parameter": 2.33, "slope_cm-1_per_GPa": 3.9, "kinetic_energy_and_motion": "Cu 96%"}, {"frequency_cm-1": 203, "symmetry": "E1u", "allowed_in": "infrared", "gruneisen_parameter": 2.29, "slope_cm-1_per_GPa": 3.9, "kinetic_energy_and_motion": "Cu 99%"}, {"frequency_cm-1": 242, "symmetry": "A2u", "allowed_in": "infrared", "gruneisen_parameter": 2.2, "slope_cm-1_per_GPa": 4.5, "kinetic_energy_and_motion": "Cu 99%"}, {"frequency_cm-1": 268, "symmetry": "A1g", "allowed_in": "Raman", "gruneisen_parameter": 2.29, "slope_cm-1_per_GPa": 5.2, "kinetic_energy_and_motion": "Cu 100%"}, {"frequency_cm-1": 285, "symmetry": "B2u", "allowed_in": "neither Raman nor infrared", "gruneisen_parameter": 2.26, "slope_cm-1_per_GPa": 5.5, "kinetic_energy_and_motion": "Cu 100%"}], "bulk_modulus_GPa": 118, "percent_change_of_axes_for_1_percent_of_volume": {"a": 0.33, "c": 0.33}}, "ground_state": {"method": "r²SCAN", "program": "dft", "energy_above_hull_meV_per_atom": 10, "magnetic_order": "none"}, "notes_on_the_results": {"notes": ["If it's really a metal, free electrons largely hide the infrared lines.", "A separate calculation of its harmonic spectrum, by frozen waves, found no imaginary mode at its own wavevectors."]}, "run_times": {"this_property": ["r²SCAN relaxation in a fixed cell, 7 runs (12 atoms, 600 k-points): from 7 s (1 step) to 26 s (3 steps) on 16 vCPUs, summing to 1.9 min.", "r²SCAN DFPT Γ-point phonons with their ground state, 3 runs (12 atoms, 600 k-points): 21 to 44 min each on 16 vCPUs (Intel Xeon), summing to 1.8 h.", "Together these used 29 vCPU-hours."]}}